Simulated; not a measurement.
{"material": "amorphous Zr₀.₆Ca₀.₄O₁.₆ on InGaP₂", "family": "amorphous insulators on silicon, germanium and other cubic channels", "design": {"channel": "InGaP2", "host": "Zr", "guest": "Ca", "share": 0.4, "nitrogen": 0}, "what": "one periodic stack of amorphous Zr₀.₆Ca₀.₄O₁.₆ and InGaP₂(001), with two interfaces", "formula": "Ca20Ga24In24Zr30O92P40", "method": "A stack is periodic, with two abrupt interfaces on InGaP₂(001), and has no native oxide, interlayer, hydrogen or fixed charge. Both of the channel's faces end in Ga and In. The insulator has just enough extra anions to take the electrons of the faces' cut bonds. The channel is an unstrained, ordered cell of eight atoms, and not a random alloy. The insulator was melted and quenched between the faces by the learned potential PET-MAD, with every mass set to 25 u, under restraints that keep the channel whole, its back bonds free of anions, the anions apart and the film unpolarised. Then r²SCAN relaxed it for up to about eight steps at one k-point, with the channel's inner planes held, and lined up the two sides by the potentials at their atoms. The insulator's edges are medians over 6 cells of the glass alone, which PET-MAD quenched and r²SCAN relaxed. They are from PBE0 with 1/ε∞ of exact exchange, in one snapshot of PET-MAD's zero-point and 300 K vibrations. The channel's edges are HSE06's at r²SCAN's lattice, with the valence edge raised as spin–orbit coupling raises r²SCAN's. The code is our DFT code, but for the channel's lattice and spin–orbit shift and the glass's ε∞, which are VASP's.", "check_against_measurements": {"summary": "This method failed its check, against internal photoemission from one group on 12 channels and photoemission from seven groups on silicon. Between channels, a change in the insulator's conduction edge over the channel's valence edge was 0.68 eV off (root mean square), where 0.5 was allowed and predicting no change gives 0.70. A change of insulator was 0.69 eV off for electrons, against 0.64, and 0.87 for holes, against 0.92. Without silica, both were about twice as far off as predicting no change. Against internal photoemission, the conduction edges of insulators other than silica lay 0.5 eV too low on silicon, on average, and 0.5 eV too high on germanium. Barriers for holes were 0.7 eV too high on average, and Al₂O₃'s and HfO₂'s on silicon 0.9 to 2.3 eV too high. Nine of the alloy channels weren't compared, SiGe among them. The channel's gap, which the barrier for electrons subtracts, is unchecked, as are the density, the permittivity and the bonds.", "properties": {}}, "caveats": ["The potential feels no long-range field, and it sets where the ions near the interface end up, and so the interface's dipole. Melting eight pairs again in r²SCAN moved their mean barriers by up to 0.7 eV, and the standard errors leave that out.", "A stack has a gap if r²SCAN gives it over 0.3 eV at its one k-point. The others are averaged in, and the mean is unsound if they are the majority.", "By our own rule, a cell is partly crystallised if its cations' strongest Bragg peak is over half a perfect crystal's. Glassy ones have 0.15 to 0.4 of it, and some lie between.", "The hybrid's gaps of these glasses can miss those of real films by about 2 eV either way. Silica's is 9.9 eV against a measured 8.9 (Afanas'ev and Stesmans, 2000)."], "this_stack": {"electron_barrier_ev": 1.534, "hole_barrier_ev": 2.521, "r2scan_gap_at_one_k_point_ev": 2.22}, "mean_of_all_stacks": {"electron_barrier_ev": 1.69, "hole_barrier_ev": 2.365, "percent_with_a_gap": 100.0}, "partly_crystallised": false, "strongest_bragg_peak_of_the_cations": 0.353, "mean_atom_of_the_channel_faces": {"bonds_to_insulator_anions": 2.25, "bonds_to_insulator_cations": 0.062, "bonds_along_the_face": 0.0, "share_with_under_four_bonds": 0.0}, "largest_force_left_ev_angstrom": 0.05, "quench_ps": 13.8, "structure_from_learned_potential": {"lattice_angstrom": [[11.355, 0.0, 0.0], [0.0, 11.355, 0.0], [0.0, 0.0, 32.873]], "sites_fractional": [["Ga", 0.9996, 0.9811, 0.4371], ["In", 0.2706, 0.2847, 0.426], ["Ga", 0.9884, 0.5096, 0.4306], ["In", 0.2287, 0.72, 0.4358], ["Ga", 0.4931, 0.0, 0.4268], ["In", 0.7899, 0.2565, 0.4368], ["Ga", 0.4931, 0.5032, 0.4248], ["In", 0.7738, 0.77, 0.4344], ["P", 0.1055, 0.3775, 0.3886], ["P", 0.3846, 0.1341, 0.386], ["P", 0.1168, 0.8655, 0.3914], ["P", 0.3772, 0.6289, 0.3859], ["P", 0.6263, 0.3693, 0.3924], ["P", 0.8947, 0.1165, 0.391], ["P", 0.6127, 0.8652, 0.3907], ["P", 0.8827, 0.6328, 0.3868], ["Ga", 0.9991, 0.2458, 0.3456], ["In", 0.2472, 0.9978, 0.347], ["Ga", 0.0024, 0.7513, 0.3451], ["In", 0.246, 0.4984, 0.3443], ["Ga", 0.5063, 0.2544, 0.3454], ["In", 0.7473, 0.9989, 0.3477], ["Ga", 0.4993, 0.7489, 0.345], ["In", 0.7492, 0.4996, 0.3461], ["P", 0.1144, 0.125, 0.3022], ["P", 0.3856, 0.375, 0.3022], ["P", 0.1144, 0.625, 0.3022], ["P", 0.3856, 0.875, 0.3022], ["P", 0.6144, 0.125, 0.3022], ["P", 0.8856, 0.375, 0.3022], ["P", 0.6144, 0.625, 0.3022], ["P", 0.8856, 0.875, 0.3022], ["Ga", 0.0, 0.0, 0.2591], ["In", 0.25, 0.25, 0.2591], ["Ga", 0.0, 0.5, 0.2591], ["In", 0.25, 0.75, 0.2591], ["Ga", 0.5, 0.0, 0.2591], ["In", 0.75, 0.25, 0.2591], ["Ga", 0.5, 0.5, 0.2591], ["In", 0.75, 0.75, 0.2591], ["P", 0.1144, 0.375, 0.2159], ["P", 0.3856, 0.125, 0.2159], ["P", 0.1144, 0.875, 0.2159], ["P", 0.3856, 0.625, 0.2159], ["P", 0.6144, 0.375, 0.2159], ["P", 0.8856, 0.125, 0.2159], ["P", 0.6144, 0.875, 0.2159], ["P", 0.8856, 0.625, 0.2159], ["Ga", 0.0, 0.25, 0.1727], ["In", 0.25, 0.0, 0.1727], ["Ga", 0.0, 0.75, 0.1727], ["In", 0.25, 0.5, 0.1727], ["Ga", 0.5, 0.25, 0.1727], ["In", 0.75, 0.0, 0.1727], ["Ga", 0.5, 0.75, 0.1727], ["In", 0.75, 0.5, 0.1727], ["P", 0.1144, 0.125, 0.1295], ["P", 0.3856, 0.375, 0.1295], ["P", 0.1144, 0.625, 0.1295], ["P", 0.3856, 0.875, 0.1295], ["P", 0.6144, 0.125, 0.1295], ["P", 0.8856, 0.375, 0.1295], ["P", 0.6144, 0.625, 0.1295], ["P", 0.8856, 0.875, 0.1295], ["Ga", 0.0001, 0.0028, 0.0858], ["In", 0.2504, 0.2527, 0.0822], ["Ga", 0.0016, 0.4945, 0.0853], ["In", 0.2535, 0.7472, 0.0855], ["Ga", 0.4991, 0.0032, 0.0869], ["In", 0.7516, 0.2529, 0.084], ["Ga", 0.4961, 0.5008, 0.0859], ["In", 0.7506, 0.7523, 0.0866], ["P", 0.113, 0.3813, 0.0363], ["P", 0.3973, 0.1283, 0.0389], ["P", 0.1262, 0.8869, 0.0433], ["P", 0.3818, 0.6178, 0.0409], ["P", 0.6184, 0.3893, 0.0407], ["P", 0.8914, 0.1272, 0.0399], ["P", 0.6203, 0.8865, 0.0455], ["P", 0.8881, 0.6245, 0.0427], ["Ga", 0.0114, 0.2418, 0.9914], ["In", 0.2702, 0.9925, 0.9934], ["Ga", 0.0139, 0.7516, 0.0068], ["In", 0.2321, 0.5205, 0.9873], ["Ga", 0.5285, 0.2508, 0.9962], ["In", 0.7351, 0.025, 0.9967], ["Ga", 0.5057, 0.7576, 0.0056], ["In", 0.7277, 0.5441, 0.9976], ["O", 0.2968, 0.8536, 0.769], ["Zr", 0.3629, 0.5219, 0.5873], ["Zr", 0.0477, 0.1839, 0.6216], ["O", 0.9943, 0.2266, 0.5606], ["O", 0.4258, 0.6862, 0.583], ["Zr", 0.2884, 0.233, 0.933], ["Ca", 0.4502, 0.7971, 0.6579], ["Ca", 0.9187, 0.4253, 0.5854], ["O", 0.0379, 0.1698, 0.8079], ["O", 0.819, 0.1139, 0.8626], ["O", 0.8377, 0.8196, 0.7045], ["O", 0.9358, 0.5904, 0.9094], ["O", 0.61, 0.2419, 0.6641], ["Zr", 0.8685, 0.7887, 0.5273], ["O", 0.6073, 0.6707, 0.9727], ["Zr", 0.2169, 0.7844, 0.8206], ["O", 0.7969, 0.6747, 0.4876], ["Ca", 0.9519, 0.9835, 0.8284], ["Zr", 0.3208, 0.2991, 0.7485], ["O", 0.168, 0.4569, 0.8481], ["O", 0.3624, 0.0663, 0.9399], ["O", 0.0994, 0.6854, 0.7886], ["Ca", 0.6137, 0.9259, 0.5804], ["O", 0.1204, 0.6681, 0.9697], ["Zr", 0.1371, 0.6067, 0.5254], ["Zr", 0.7945, 0.2083, 0.6696], ["O", 0.4683, 0.4772, 0.8689], ["O", 0.98, 0.9631, 0.7497], ["O", 0.0481, 0.3673, 0.6356], ["Zr", 0.0225, 0.0111, 0.9292], ["O", 0.3158, 0.5155, 0.6496], ["O", 0.799, 0.1937, 0.5014], ["Ca", 0.5118, 0.5104, 0.9343], ["O", 0.4371, 0.3145, 0.954], ["O", 0.0773, 0.1142, 0.8866], ["Zr", 0.0286, 0.7362, 0.9174], ["O", 0.0597, 0.564, 0.6948], ["O", 0.8028, 0.9454, 0.5486], ["O", 0.8924, 0.8867, 0.4639], ["O", 0.7189, 0.0187, 0.6554], ["O", 0.9235, 0.2836, 0.9432], ["Ca", 0.3555, 0.1268, 0.5876], ["Zr", 0.8112, 0.9615, 0.7364], ["Zr", 0.3358, 0.4825, 0.83], ["O", 0.3413, 0.6063, 0.9413], ["O", 0.9269, 0.4626, 0.8403], ["O", 0.473, 0.006, 0.6257], ["O", 0.1728, 0.2956, 0.7152], ["O", 0.5863, 0.1256, 0.8877], ["O", 0.2498, 0.9982, 0.5471], ["O", 0.8113, 0.7104, 0.578], ["Zr", 0.7877, 0.5142, 0.8847], ["O", 0.6308, 0.7705, 0.6258], ["O", 0.1023, 0.5941, 0.4595], ["O", 0.8529, 0.0503, 0.9436], ["O", 0.6921, 0.6502, 0.8717], ["O", 0.2394, 0.4724, 0.7712], ["O", 0.2672, 0.13, 0.7768], ["O", 0.102, 0.0631, 0.4695], ["Zr", 0.5111, 0.9799, 0.9145], ["O", 0.5109, 0.524, 0.5406], ["Zr", 0.6388, 0.6395, 0.5845], ["O", 0.0383, 0.7747, 0.6412], ["O", 0.5495, 0.6035, 0.4646], ["Ca", 0.0259, 0.7784, 0.7167], ["O", 0.6596, 0.1842, 0.9691], ["O", 0.4279, 0.1561, 0.517], ["O", 0.1761, 0.724, 0.8797], ["O", 0.6122, 0.0796, 0.4529], ["Zr", 0.4603, 0.6733, 0.5133], ["O", 0.0264, 0.4788, 0.5312], ["O", 0.6273, 0.9327, 0.9536], ["O", 0.8362, 0.3673, 0.6916], ["O", 0.926, 0.8123, 0.9635], ["O", 0.3893, 0.4041, 0.4517], ["Zr", 0.066, 0.5015, 0.7989], ["Zr", 0.4036, 0.9981, 0.7586], ["Zr", 0.0163, 0.3888, 0.6967], ["Zr", 0.7737, 0.2025, 0.9173], ["O", 0.9527, 0.033, 0.6036], ["O", 0.5484, 0.508, 0.623], ["Ca", 0.8576, 0.2788, 0.8177], ["Zr", 0.5567, 0.0669, 0.6733], ["O", 0.2881, 0.4904, 0.5295], ["Zr", 0.152, 0.6417, 0.6481], ["O", 0.7344, 0.4836, 0.5685], ["O", 0.4761, 0.6477, 0.7047], ["O", 0.356, 0.6606, 0.8154], ["O", 0.5966, 0.7621, 0.5362], ["Ca", 0.1129, 0.9102, 0.5894], ["O", 0.1304, 0.1354, 0.9682], ["O", 0.1918, 0.0998, 0.6227], ["O", 0.2987, 0.2261, 0.873], ["O", 0.29, 0.7118, 0.4951], ["O", 0.1572, 0.8901, 0.9399], ["O", 0.1945, 0.381, 0.9436], ["O", 0.3726, 0.9531, 0.4606], ["Ca", 0.748, 0.8092, 0.9198], ["O", 0.7194, 0.477, 0.9395], ["O", 0.4451, 0.1551, 0.7265], ["O", 0.8137, 0.2436, 0.6089], ["Ca", 0.607, 0.2668, 0.7433], ["Zr", 0.3978, 0.3478, 0.5139], ["O", 0.651, 0.1251, 0.5638], ["Ca", 0.0462, 0.4123, 0.9016], ["O", 0.3907, 0.8451, 0.9753], ["Ca", 0.037, 0.2972, 0.5], ["O", 0.5084, 0.9874, 0.8044], ["O", 0.2411, 0.253, 0.4896], ["Zr", 0.6108, 0.1618, 0.5054], ["O", 0.4559, 0.3887, 0.7227], ["Ca", 0.5341, 0.2935, 0.8543], ["Ca", 0.7102, 0.4952, 0.4993], ["O", 0.4069, 0.3333, 0.577], ["Zr", 0.2986, 0.7684, 0.9282], ["O", 0.1919, 0.6106, 0.5879], ["Ca", 0.8316, 0.8383, 0.6358], ["O", 0.7718, 0.9477, 0.7957], ["O", 0.9749, 0.1761, 0.6806], ["O", 0.89, 0.4034, 0.4585], ["O", 0.4083, 0.8396, 0.8877], ["O", 0.5796, 0.3314, 0.5018], ["Zr", 0.1858, 0.127, 0.8359], ["O", 0.6584, 0.2103, 0.8059], ["O", 0.4046, 0.3368, 0.8028], ["Zr", 0.4704, 0.5015, 0.6774], ["O", 0.4973, 0.9325, 0.7108], ["Zr", 0.6656, 0.0473, 0.8331], ["Zr", 0.2692, 0.06, 0.4938], ["Ca", 0.6197, 0.3339, 0.5943], ["O", 0.744, 0.1277, 0.7254], ["O", 0.2501, 0.743, 0.6817], ["Ca", 0.0801, 0.1319, 0.7401], ["O", 0.74, 0.338, 0.8755], ["O", 0.6329, 0.9031, 0.8722], ["O", 0.0414, 0.7625, 0.5371], ["O", 0.1652, 0.9517, 0.832], ["Zr", 0.8416, 0.1184, 0.5619], ["Ca", 0.5376, 0.7509, 0.8431], ["O", 0.9882, 0.3933, 0.7614], ["O", 0.9569, 0.8761, 0.888], ["Ca", 0.3098, 0.6608, 0.7418]]}, "structure_after_r2scan": {"lattice_angstrom": [[11.355, 0.0, 0.0], [0.0, 11.355, 0.0], [0.0, 0.0, 32.873]], "sites_fractional": [["Ga", 0.0024, 0.9744, 0.4377], ["In", 0.2652, 0.2835, 0.4268], ["Ga", 0.9856, 0.5082, 0.4304], ["In", 0.2243, 0.7081, 0.4354], ["Ga", 0.504, 0.0102, 0.4293], ["In", 0.7926, 0.2524, 0.44], ["Ga", 0.4953, 0.5021, 0.4276], ["In", 0.7735, 0.7724, 0.4348], ["P", 0.1052, 0.3798, 0.388], ["P", 0.3827, 0.1323, 0.3878], ["P", 0.1154, 0.8581, 0.3912], ["P", 0.381, 0.6278, 0.387], ["P", 0.6277, 0.3674, 0.3947], ["P", 0.8999, 0.1177, 0.3925], ["P", 0.6138, 0.87, 0.3916], ["P", 0.8803, 0.6337, 0.3871], ["Ga", 0.9992, 0.2462, 0.3457], ["In", 0.246, 0.9956, 0.3477], ["Ga", 0.0009, 0.7491, 0.3444], ["In", 0.2479, 0.4997, 0.3445], ["Ga", 0.5059, 0.2536, 0.3466], ["In", 0.7506, 0.0017, 0.3484], ["Ga", 0.5002, 0.7511, 0.3454], ["In", 0.7467, 0.4974, 0.3467], ["P", 0.1144, 0.125, 0.3022], ["P", 0.3856, 0.375, 0.3022], ["P", 0.1144, 0.625, 0.3022], ["P", 0.3856, 0.875, 0.3022], ["P", 0.6144, 0.125, 0.3022], ["P", 0.8856, 0.375, 0.3022], ["P", 0.6144, 0.625, 0.3022], ["P", 0.8856, 0.875, 0.3022], ["Ga", 0.0, 0.0, 0.2591], ["In", 0.25, 0.25, 0.2591], ["Ga", 0.0, 0.5, 0.2591], ["In", 0.25, 0.75, 0.2591], ["Ga", 0.5, 0.0, 0.2591], ["In", 0.75, 0.25, 0.2591], ["Ga", 0.5, 0.5, 0.2591], ["In", 0.75, 0.75, 0.2591], ["P", 0.1144, 0.375, 0.2159], ["P", 0.3856, 0.125, 0.2159], ["P", 0.1144, 0.875, 0.2159], ["P", 0.3856, 0.625, 0.2159], ["P", 0.6144, 0.375, 0.2159], ["P", 0.8856, 0.125, 0.2159], ["P", 0.6144, 0.875, 0.2159], ["P", 0.8856, 0.625, 0.2159], ["Ga", 0.0, 0.25, 0.1727], ["In", 0.25, 0.0, 0.1727], ["Ga", 0.0, 0.75, 0.1727], ["In", 0.25, 0.5, 0.1727], ["Ga", 0.5, 0.25, 0.1727], ["In", 0.75, 0.0, 0.1727], ["Ga", 0.5, 0.75, 0.1727], ["In", 0.75, 0.5, 0.1727], ["P", 0.1144, 0.125, 0.1295], ["P", 0.3856, 0.375, 0.1295], ["P", 0.1144, 0.625, 0.1295], ["P", 0.3856, 0.875, 0.1295], ["P", 0.6144, 0.125, 0.1295], ["P", 0.8856, 0.375, 0.1295], ["P", 0.6144, 0.625, 0.1295], ["P", 0.8856, 0.875, 0.1295], ["Ga", 0.9983, 0.0026, 0.0861], ["In", 0.25, 0.2528, 0.0824], ["Ga", 0.0007, 0.4945, 0.0856], ["In", 0.2505, 0.7479, 0.086], ["Ga", 0.4994, 0.0027, 0.0871], ["In", 0.7496, 0.2531, 0.0839], ["Ga", 0.495, 0.4998, 0.0859], ["In", 0.7505, 0.752, 0.0868], ["P", 0.1072, 0.3768, 0.0365], ["P", 0.3956, 0.1263, 0.0398], ["P", 0.1199, 0.8838, 0.0437], ["P", 0.3709, 0.6102, 0.0427], ["P", 0.6139, 0.3854, 0.0405], ["P", 0.8843, 0.1216, 0.0406], ["P", 0.6153, 0.8813, 0.0453], ["P", 0.8863, 0.6225, 0.043], ["Ga", 0.0047, 0.2327, 0.9933], ["In", 0.2647, 0.9919, 0.996], ["Ga", 0.0095, 0.7485, 0.0057], ["In", 0.2224, 0.5113, 0.9862], ["Ga", 0.5227, 0.245, 0.9952], ["In", 0.7304, 0.0163, 0.9962], ["Ga", 0.4938, 0.7489, 0.0089], ["In", 0.7223, 0.5446, 0.999], ["O", 0.2855, 0.8651, 0.7701], ["Zr", 0.3471, 0.5371, 0.5836], ["Zr", 0.0337, 0.2082, 0.6216], ["O", 0.984, 0.2416, 0.5609], ["O", 0.4356, 0.6958, 0.5764], ["Zr", 0.2763, 0.2217, 0.9306], ["Ca", 0.4544, 0.8249, 0.6632], ["Ca", 0.8933, 0.4638, 0.5939], ["O", 0.0292, 0.184, 0.816], ["O", 0.8122, 0.1036, 0.8624], ["O", 0.8499, 0.8677, 0.701], ["O", 0.9492, 0.573, 0.9098], ["O", 0.6036, 0.2777, 0.671], ["Zr", 0.854, 0.8021, 0.5288], ["O", 0.5881, 0.6555, 0.9769], ["Zr", 0.2159, 0.7913, 0.8241], ["O", 0.7994, 0.6814, 0.4887], ["Ca", 0.9444, 0.9877, 0.8235], ["Zr", 0.3133, 0.3201, 0.7475], ["O", 0.1652, 0.4505, 0.8473], ["O", 0.3557, 0.0592, 0.9406], ["O", 0.0985, 0.6898, 0.795], ["Ca", 0.5917, 0.9446, 0.5759], ["O", 0.1215, 0.6707, 0.9691], ["Zr", 0.1192, 0.6297, 0.5275], ["Zr", 0.7879, 0.2604, 0.6761], ["O", 0.4709, 0.4975, 0.869], ["O", 0.9795, 0.0057, 0.7499], ["O", 0.0531, 0.392, 0.6319], ["Zr", 0.0267, 0.017, 0.9277], ["O", 0.3096, 0.5431, 0.6472], ["O", 0.7872, 0.2053, 0.5043], ["Ca", 0.5055, 0.5011, 0.9383], ["O", 0.43, 0.3056, 0.9529], ["O", 0.1092, 0.1416, 0.8946], ["Zr", 0.0226, 0.7317, 0.9167], ["O", 0.0767, 0.5933, 0.6935], ["O", 0.7896, 0.9594, 0.5524], ["O", 0.8854, 0.8944, 0.4652], ["O", 0.714, 0.0641, 0.6775], ["O", 0.9204, 0.265, 0.9439], ["Ca", 0.3454, 0.1473, 0.5899], ["Zr", 0.8107, 0.01, 0.7321], ["Zr", 0.3333, 0.4891, 0.8301], ["O", 0.3351, 0.5981, 0.9431], ["O", 0.9195, 0.4597, 0.8379], ["O", 0.4728, 0.0364, 0.6286], ["O", 0.1764, 0.3189, 0.7105], ["O", 0.5848, 0.1225, 0.8898], ["O", 0.258, 0.0048, 0.5499], ["O", 0.8129, 0.7211, 0.5821], ["Zr", 0.7929, 0.5137, 0.8876], ["O", 0.6261, 0.8048, 0.6246], ["O", 0.0966, 0.5899, 0.4623], ["O", 0.8512, 0.0349, 0.9424], ["O", 0.7121, 0.6588, 0.8746], ["O", 0.2367, 0.4826, 0.7723], ["O", 0.2515, 0.1536, 0.7762], ["O", 0.1223, 0.0317, 0.4686], ["Zr", 0.5025, 0.9744, 0.9139], ["O", 0.4533, 0.527, 0.5304], ["Zr", 0.6348, 0.6649, 0.5862], ["O", 0.0422, 0.8087, 0.6399], ["O", 0.5572, 0.6095, 0.4647], ["Ca", 0.0385, 0.842, 0.7117], ["O", 0.6569, 0.1777, 0.97], ["O", 0.4221, 0.1709, 0.5204], ["O", 0.1748, 0.725, 0.8816], ["O", 0.6164, 0.1078, 0.452], ["Zr", 0.4616, 0.6908, 0.5098], ["O", 0.9939, 0.5205, 0.539], ["O", 0.6224, 0.927, 0.9513], ["O", 0.8477, 0.425, 0.6809], ["O", 0.9161, 0.7967, 0.962], ["O", 0.3828, 0.407, 0.453], ["Zr", 0.0597, 0.5057, 0.8003], ["Zr", 0.3836, 0.0163, 0.76], ["Zr", 0.0267, 0.422, 0.692], ["Zr", 0.766, 0.1921, 0.9172], ["O", 0.9378, 0.0527, 0.6065], ["O", 0.5439, 0.5298, 0.6212], ["Ca", 0.8392, 0.2764, 0.8171], ["Zr", 0.5412, 0.1025, 0.6782], ["O", 0.2363, 0.469, 0.535], ["Zr", 0.158, 0.6774, 0.6469], ["O", 0.7143, 0.5055, 0.5667], ["O", 0.4705, 0.6631, 0.7036], ["O", 0.353, 0.6672, 0.816], ["O", 0.6086, 0.7723, 0.5349], ["Ca", 0.1037, 0.9384, 0.5873], ["O", 0.1237, 0.125, 0.9729], ["O", 0.1761, 0.1194, 0.6209], ["O", 0.3138, 0.2292, 0.8711], ["O", 0.2863, 0.7104, 0.4956], ["O", 0.146, 0.8906, 0.9411], ["O", 0.1875, 0.3706, 0.943], ["O", 0.4053, 0.9566, 0.47], ["Ca", 0.7623, 0.8419, 0.9123], ["O", 0.7163, 0.479, 0.9409], ["O", 0.4377, 0.1764, 0.7279], ["O", 0.8051, 0.2646, 0.6123], ["Ca", 0.5892, 0.2933, 0.7523], ["Zr", 0.38, 0.3584, 0.515], ["O", 0.6415, 0.1442, 0.5663], ["Ca", 0.0417, 0.3847, 0.8987], ["O", 0.379, 0.8392, 0.9795], ["Ca", 0.0572, 0.3488, 0.5107], ["O", 0.4812, 0.0214, 0.8069], ["O", 0.2326, 0.25, 0.4894], ["Zr", 0.6012, 0.1803, 0.5069], ["O", 0.4444, 0.4108, 0.7216], ["Ca", 0.5195, 0.2937, 0.8592], ["Ca", 0.7235, 0.5004, 0.4981], ["O", 0.3978, 0.351, 0.58], ["Zr", 0.2886, 0.7614, 0.9332], ["O", 0.1948, 0.6476, 0.5858], ["Ca", 0.8334, 0.8684, 0.633], ["O", 0.759, 0.9746, 0.7894], ["O", 0.967, 0.2141, 0.6809], ["O", 0.8934, 0.4047, 0.4611], ["O", 0.4013, 0.8294, 0.8921], ["O", 0.573, 0.3483, 0.5073], ["Zr", 0.1854, 0.1371, 0.8365], ["O", 0.6423, 0.2184, 0.8111], ["O", 0.4145, 0.3545, 0.8015], ["Zr", 0.4635, 0.5188, 0.6749], ["O", 0.4866, 0.9592, 0.7133], ["Zr", 0.6502, 0.0496, 0.832], ["Zr", 0.2774, 0.0588, 0.4953], ["Ca", 0.608, 0.352, 0.5923], ["O", 0.7838, 0.2042, 0.7379], ["O", 0.2546, 0.7771, 0.6815], ["Ca", 0.0503, 0.1909, 0.7455], ["O", 0.743, 0.3336, 0.879], ["O", 0.616, 0.9004, 0.8676], ["O", 0.0289, 0.7872, 0.5372], ["O", 0.1608, 0.9629, 0.8346], ["Zr", 0.8296, 0.138, 0.5638], ["Ca", 0.5304, 0.7171, 0.854], ["O", 0.9969, 0.4017, 0.7572], ["O", 0.9605, 0.8796, 0.8861], ["Ca", 0.3006, 0.6734, 0.7417]]}, "definitions": "The barrier for holes is the channel's valence edge less the insulator's, and that for electrons is the insulator's conduction edge less the channel's. By our own rule, the glass's valence edge passes over one filled level for every 20 anions, which in oxides usually puts it 0.2 to 0.7 eV under the highest, and with nitrogen can put it further. Its conduction edge passes over up to as many empty levels that are spread over fewer than ten atoms.", "run_times": ["r²SCAN and HSE06 on the channel's crystal in our DFT code (8 atoms): 85 s on 16 vCPUs (Intel Xeon).", "melt, quench and vibrations of the glass with PET-MAD, 6 runs (104 atoms): 931 to 984 s each on 4 vCPUs (Intel Xeon).", "r²SCAN relaxation of the glass in our DFT code, 6 runs (104 atoms): 106 to 472 s each on 16 vCPUs (AMD EPYC, Intel Xeon).", "levels of the glass in our DFT code, once with HSE06 and twice with dielectric-dependent PBE0, 6 runs (104 atoms): 231 to 384 s each on 16 vCPUs (AMD EPYC).", "melt and quench of the insulator on the channel with PET-MAD, 10 runs (230 atoms): 669 to 1,223 s each on 16 vCPUs (AMD EPYC, Intel Xeon).", "r²SCAN relaxation of the stack in our DFT code, 10 runs (230 atoms): 146 to 464 s each on 16 vCPUs (AMD EPYC, Intel Xeon)."]}